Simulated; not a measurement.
{"formula": "ZrFeIrIn", "space_group": "F-43m", "property": "magnetic ground state among collinear orders", "method": {"name": "r²SCAN", "program": "dft", "known_error": "On metals of V to Ni other than oxides and halides in our tests, it told rightly whether a magnet has a net moment or is an antiferromagnet in 82 of 96, made strong magnets' net moments 14% too large on average, and gave moments to 13 of 22 that have no magnetic order. Its competing phases and elements may have used any of our builds. Put on one zero, their energies agreed within 0.13 meV per atom in nine of ten, but about one magnetic run in fifty ended in another state."}, "notes": ["The moments are spins alone, and a site's is that within a sphere whose radius is about 0.4 of its atom's shortest bond.", "The values with spin–orbit coupling rest on a further run, with no atom moved and the spins started along c. All the others leave it out.", "r²SCAN puts the magnetic metals Cr, Fe and Co too low in energy beside many of their compounds, so one that has been made can seem unstable, most of all where that element is among its competing phases.", "Plain r²SCAN's moments in the antiferromagnetic metals that we tested were about right where the measured ones are large, but 1 to 2 μB too high where those are about 2 μB or less. Plain r²SCAN also gives moments, small or large, to many metals that have no magnetic order."], "caution": "Some of these results are doubtful; see the notes after them.", "structure": {"cell": {"a": 6.47}, "sites": [["Zr", "4a", 0, 0, 0], ["Fe", "4c", 0.25, 0.25, 0.25], ["Ir", "4d", 0.75, 0.75, 0.75], ["In", "4b", 0.5, 0.5, 0.5]], "relaxed_in": "r²SCAN", "starting_structure": "a calculated one from the Alexandria database"}, "values": {"magnetic_order": "antiferromagnetic", "kind_of_order_is_decided_in_this_method": true, "net_moment_μB_per_formula_unit": 0.0, "site_moments_μB": {"Zr": [0.05, -0.05], "Fe": [2.74, -2.74], "Ir": [0.13, -0.13]}, "with_spin_orbit": {"sizes_of_spin_moments_μB": {"Fe": 2.75}}, "without_it_on_the_same_k_points": {"sizes_of_spin_moments_μB": {"Fe": 2.75}}, "list_of_orders": [{"order": "the ground state's order (spins opposed in 2/3 of the Fe–Fe pairs at 4.57 Å and 2/3 at 4.59 Å)", "energy_meV_per_magnetic_atom": -124}, {"order": "parallel spins", "energy_meV_per_magnetic_atom": 0}, {"order": "spins opposed in none of the Fe–Fe pairs at 4.57 Å and all at 4.59 Å", "energy_meV_per_magnetic_atom": 25}, {"order": "spins opposed in 2/3 of the Fe–Fe pairs at 4.57 Å and 1/3 at 4.59 Å", "energy_meV_per_magnetic_atom": 28}]}, "ground_state": {"method": "r²SCAN", "program": "dft", "energy_above_hull_meV_per_atom": 132}, "notes_on_the_results": {"notes": ["By their coarse meshes of k-points, the list's energies can be several meV off.", "Spins are opposed in 2/3 of the Fe–Fe pairs at 4.58 Å and in none at 6.47 Å. The spins form alternating (100) layers, 3.2 Å apart.", "This is the lowest state found from five collinear starts. The list's distances and energies, per Fe, are from rougher runs with fewer k-points, on the structure relaxed from parallel spins. With the two compared states relaxed and with the full k-points, this state lies 135 meV per Fe below parallel spins. The list leaves out the state without moments, which lies at +292.", "In its magnetic order, a distortion strains the crystal by up to 1.3% and shifts atoms by up to 0.01 Å, which is averaged out in the structure that is given.", "The search for the ground state has two passes, and its times and messages cover both. That descent is used where it ends clearly lower. The competing phases had no such descent, so a magnetic one may have a lower state too, which would raise the crystal against it. Other runs, those with parallel spins too, may have ended in higher fillings of the orbitals with no warning, so the differences between the magnetic orders can be off either way.", "The filling of the orbitals can lower the symmetry, and so split sites and k-points that would be equivalent. The space group, polarity and names of k-points here are those of the structure with any slight distortion averaged out. To within 0.01 Å, the relaxed atoms themselves have the space group Imm2."]}}